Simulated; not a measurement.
{"property": "binding of a point defect to a dislocation", "host": "AlN", "host_structure": "wurtzite", "dislocation": "perfect basal screw dislocation", "burgers_vector": "1/3⟨11-20⟩, 3.11 Å long", "line": "⟨11-20⟩", "form": "shuffle set, in the middle of a six-membered ring (rings as seen along the line)", "defect": "P in place of N", "series": ["Substitutes for N, and its vacancy, at the perfect basal screw dislocation (shuffle set) in AlN, by defect", "P in place of N at the dislocations of AlN, by dislocation"], "definition": "The defect's energy in the perfect crystal less that at its best place found at the core, each over the same cell without it, so that a positive value means attraction. The defect is defined by the atoms added and removed, and may take any shape. The main value has the Fermi level at the middle of each method's own gap, and on each side the charge that HSE06 makes stable there, among those found. The cores' own bands keep their filling.", "cell": "A periodic cell of 576 atoms, 12.4 Å long along the line, has two straight dislocations of opposite sign. Each lies 15 Å from the nearest other, and the cell was strained to cancel its mean stress, except along the line. They were begun undissociated, and the cell is too small for widely split partials. One dislocation takes the defect.", "method": "Plane-wave PAW DFT in our DFT code, at 0 K, with no vibrations or spin–orbit coupling. Every run has a cutoff of 330 eV (the middle of its fade, and below the program's default for many elements) and Gaussian smearing of 0.01 eV. r²SCAN relaxed the structures, at its own lattice. The values in HSE06 and a dielectric-dependent r²SCAN hybrid (23.6% exact exchange, which is 1/ε∞ in r²SCAN) are single points on those. Each supercell's energy follows our DFT code's search for lower electronic states, magnetic ones included. The reference is a perfect supercell of 576 atoms with the same length along the line. Forces are under 0.02 eV/Å, at the k-point (¼, ¼, ¼). Charged cells have Kumagai and Oba's correction, with r²SCAN's static permittivity (a mean of 8.2), and the two cells are aligned by the potential at the atoms farthest from the cores. A charge counts only where our own test finds its carriers bound to the defect, and not spread through the cell or along a core. A carrier that only a hybrid's own relaxation would trap is missed.", "search": "At the core the learned potential PET-MAD made 58 relaxations, from unlike sites and from random leaps. At each charge of the main search another learned potential relaxed 38 starts. DFT relaxed 20 structures: the lowest of those and some sites picked for their strain or bonding, and at other charges its own lowest. The perfect crystal was searched likewise, with 14 in DFT, some from forms that were found in another supercell.", "known_errors": "This kind of calculation missed its small check against measurements. In Si, r²SCAN binds neutral O 44% and neutral B 90% more strongly than measured, and neutral Au 53% more weakly, though measurements average over sites. A weaker check of sites, mostly against images of nitride alloys, passed with 9 of 10: in eight cases in GaN, AlN and diamond (four from one experiment) r²SCAN puts the solute on the observed side of the core, as its size alone would, and in GaN it picks the dislocation that gathers more Al, but not the one that gathers more Mg. Binding energies in other hosts, and the charge levels, are unchecked. In 15 repeats, a cell with 1.8 times the atoms changed r²SCAN's binding by 0.025 eV (3%) on average, and by up to 0.08 eV (20%) for a charged dopant in GaAs. In 5, a longer line changed it by 0.016 eV (1%) on average. In 29 random cases, two searches from different seeds, one twice as wide and neither with exchanges of atoms, gave main values within 0.05 eV in 25. For a vacancy and an interstitial in SiC they differed by 0.6 and 0.7 eV (19 and 66%). In 6 cases the energy at some charge differed by over 0.1 eV, so the other charges and the levels are less sure. On 67 bindings in 14 semiconductors, r²SCAN in VASP differed by 0.024 eV (2%) on average, and at most by 0.18 eV (43%), for Cu in InP. That leaves out five in which VASP ended in another spin state, and those in which it gave no value. In 58 tests of r²SCAN, PBEsol and RPBE on small cells, these settings gave forces within 0.5% of those at 600 eV with the default cores.", "charge": {"at_the_core": 0, "in_the_perfect_crystal": 0}, "binding_energy_eV": {"r²SCAN": 1.8, "HSE06": 1.8, "dielectric-dependent r²SCAN hybrid": 1.84}, "agreement": "All find attraction. They span 0.04 eV, or 2% of their mean size.", "by_charge": {"+3": {"r²SCAN at the core": "1 N at 1.76 Å, 1.0 μB", "r²SCAN in the perfect crystal": "1 N + 1 Al at 1.81–2.22 Å, 1.0 μB, and metastable, as freeing carriers to a band gains 0.22 eV"}, "+2": {"r²SCAN at the core": "1 N at 1.80 Å, 0.0 μB", "r²SCAN in the perfect crystal": "1 N + 4 Al at 1.94–2.42 Å, 0.0 μB, and metastable, as freeing carriers to a band gains 0.09 eV"}, "+1": {"r²SCAN at the core": "4 Al + 2 N at 2.30–2.79 Å, 1.0 μB", "r²SCAN in the perfect crystal": "4 Al at 2.21–2.39 Å, 1.0 μB", "binding_eV": {"r²SCAN": 2.39, "HSE06": 2.41}}, "0": {"r²SCAN at the core": "5 Al at 2.24–2.78 Å, 0.0 μB", "r²SCAN in the perfect crystal": "4 Al at 2.18–2.22 Å, 0.0 μB", "binding_eV": {"r²SCAN": 1.8, "HSE06": 1.8}}, "−1": {"r²SCAN at the core": "5 Al at 2.24–2.79 Å, 1.0 μB", "r²SCAN in the perfect crystal": "not calculated"}, "−2": {"r²SCAN at the core": "not calculated", "r²SCAN in the perfect crystal": "leaves electrons in a band"}}, "charge_levels": {"about": "Transitions between the charges that count, in eV above the perfect crystal's valence edge, so with no shallow, hydrogen-like ones. HSE06 has only the charges that r²SCAN makes stable, or nearly so, in or near its gap, at the core or in the crystal. The core's are given only within the window in which the clean core stays neutral, as judged by the clean array's bands and by opening a bond to trap two carriers, with like trials of one. Here it's narrowed by a deeper trap, which separate runs found by relaxing a guest's charged form without the guest.", "r²SCAN": {"crystal's_gap": 4.91, "in_the_perfect_crystal": {"+1/0": 0.51}, "window": [0.28, 4.6], "at_the_core": {"+3/+2": 0.8, "+2/0": 1.16, "0/−1": 4.43}, "binding_eV_with_the_Fermi_level_at_the_window's_ends": [3.84, 1.97]}, "HSE06": {"crystal's_gap": 5.59, "in_the_perfect_crystal": {"+3/+2": 0.34, "+2/+1": 0.68, "+1/0": 0.96}, "window": [0.27, 5.17], "at_the_core": {"+3/+2": 1.33, "+2/0": 1.75, "0/−1": 5.08}, "binding_eV_with_the_Fermi_level_at_the_window's_ends": [4.66, 1.89]}}, "by_place": {"about": "r²SCAN's binding at each unlike place that it relaxed, with the charge 0 there and in the perfect crystal.", "columns": ["x from the core's middle (Å)", "y", "the clean site's volume (% over the crystal's)", "nearest atoms", "binding (eV)"], "rows": [[0.8, 1.0, 4.6, "5 Al at 2.24–2.78 Å", 1.8], [-0.6, -1.4, 3.4, "5 Al + 1 N at 2.23–2.78 Å", 1.6], [1.9, -1.3, -1.5, "4 Al at 2.19–2.28 Å", 0.71], [-8.9, -6.4, -0.1, "4 Al at 2.18–2.21 Å", 0.0, "between the dislocations"]]}, "structures_in_r²SCAN": {"about": "Of the main states. Atoms are given in Å from the guest, with z along the line, and at the core y normal to (0001). The crystal's nearest neighbours are 1.89 Å apart. A Löwdin charge depends on its basis, and suits only a comparison of the two places.", "clean_core": {"period_ang": 3.11, "in_6.21_ang_of_line": {"rings_of_3_4_5_or_7_atoms": {}, "atoms_without_their_four_usual_neighbours": {}}, "shortest_and_longest_bonds_ang": {"Al–N": [1.84, 2.08]}, "least_and_greatest_bond_angle_deg": [91, 133]}, "at_the_core": {"ang_from_the_core's_middle": 1.3, "clean_site's_Voronoi_volume_percent_over_the_crystal's": 4.6, "clean_site's_neighbours": {"Al": 4}, "electron's_potential_energy_at_the_clean_site_over_the_far_atoms'_eV": -0.2, "nearest_atoms": "5 Al at 2.24–2.78 Å", "ang_off_its_site": 0.13, "host_atoms_that_moved_over_0.3_bonds": 0, "Lowdin_charge_e": -0.47, "moment_added_to_the_cell_muB": 0.0, "atoms": ["P 0.00 0.00 0.00", "Al 1.20 0.71 -1.76", "Al -1.94 0.73 0.94", "Al 1.15 0.73 1.82", "Al 0.16 -2.18 -0.73", "Al -1.59 0.63 -2.20", "N -2.77 0.02 -0.56", "N 1.14 -2.54 0.91", "Al 0.14 -1.86 2.43", "N 1.12 2.57 -1.31", "Al 0.14 3.07 0.34", "Al -2.58 -1.82 0.01", "N 0.13 0.04 -3.20", "N -1.71 2.60 0.78", "N 2.88 0.04 1.48", "N 0.10 0.06 3.25", "N -1.62 -2.50 -1.43", "N 2.92 0.03 -1.71", "N 1.09 2.59 1.89", "N -1.59 -2.45 1.72"]}, "in_the_perfect_crystal": {"nearest_atoms": "4 Al at 2.18–2.22 Å", "ang_off_its_site": 0.03, "host_atoms_that_moved_over_0.3_bonds": 0, "Lowdin_charge_e": -0.51, "moment_added_to_the_cell_muB": 0.0, "relaxation_volume_from_the_cell's_pressure_ang3": 15.3, "atoms": ["P 0.00 0.00 0.00", "Al 1.04 0.72 -1.78", "Al 1.04 0.72 1.78", "Al -2.06 0.72 0.00", "Al 0.01 -2.22 0.00", "Al 0.00 3.06 0.00", "N -1.84 -2.56 0.00", "N 0.93 -2.56 1.60", "N 0.93 -2.56 -1.60", "N 0.02 0.03 3.18", "N 0.02 0.03 -3.18", "N -1.85 2.59 0.00", "N 0.94 2.59 1.60", "N 0.94 2.59 -1.61", "N -2.77 0.03 1.59", "N -2.77 0.03 -1.59", "N 2.77 0.03 1.60", "N 2.77 0.03 -1.60"]}}, "run_times": ["r²SCAN relaxation of the host alone in the dipole's cell, with a search for lower electronic states, in our DFT code (576 atoms): 324 s on 16 vCPUs (AMD EPYC).", "a search of a defect's sites and shapes, with the learned potential PET-MAD, 2 runs (576 atoms): 231 to 299 s each on 16 vCPUs (Intel Xeon).", "r²SCAN relaxation of the defect in the dipole's cell, with a search for lower electronic states, in our DFT code, 20 runs (576 atoms): 18 to 45 s each on one H100.", "relaxations with a learned potential, and not DFT, 11 runs (576 atoms): 5 to 20 s each on one shared H100.", "r²SCAN relaxation of the host after the guest has left, in the dipole's cell, with a search for lower electronic states, in our DFT code, 4 runs (576 atoms): 21 to 23 s each on one H100.", "HSE06 single point of the defect in the dipole's cell, with a search for lower electronic states, in our DFT code, 5 runs (576 atoms): 30 to 33 s each on one H100.", "HSE06 single point of the host alone in the dipole's cell, with a search for lower electronic states, in our DFT code (576 atoms): 27 s on one H200.", "r²SCAN relaxation of carriers that the clean core traps, in the dipole's cell, with a search for lower electronic states, in our DFT code, 4 runs (576 atoms): 396 to 1,771 s each on 16 vCPUs (AMD EPYC, Intel Xeon).", "HSE06 single point of carriers that the clean core traps, in the dipole's cell, with a search for lower electronic states, in our DFT code (576 atoms): 1,418 s on 32 vCPUs (AMD EPYC).", "dielectric-dependent r²SCAN hybrid single point of the defect in the dipole's cell, with a search for lower electronic states, in our DFT code (576 atoms): 42 s on one H100.", "dielectric-dependent r²SCAN hybrid single point of the host alone in the dipole's cell, with a search for lower electronic states, in our DFT code (576 atoms): 50 s on one H200.", "r²SCAN relaxation of the host alone in the perfect supercell, with a search for lower electronic states, in our DFT code (576 atoms): 280 s on 16 vCPUs (AMD EPYC).", "r²SCAN relaxation of the defect in the perfect supercell, with a search for lower electronic states, in our DFT code, 14 runs (576 atoms): 18 to 181 s each on one H100.", "HSE06 single point of the defect in the perfect supercell, with a search for lower electronic states, in our DFT code, 4 runs (576 atoms): 30 to 40 s each on one H100.", "HSE06 single point of the host alone in the perfect supercell, with a search for lower electronic states, in our DFT code (576 atoms): 33 s on one H100.", "dielectric-dependent r²SCAN hybrid single point of the defect in the perfect supercell, with a search for lower electronic states, in our DFT code (576 atoms): 40 s on one H100.", "dielectric-dependent r²SCAN hybrid single point of the host alone in the perfect supercell, with a search for lower electronic states, in our DFT code (576 atoms): 37 s on one H200."]}